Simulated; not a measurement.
{"formula": "Ag6ZnGa5", "space_group": "C2/m", "property": "plasma frequency and Fermi velocity", "method": {"name": "r²SCAN", "program": "The DFT code and BoltzTraP2 26.3.1", "known_error": "In our tests on 28 metals, its plasma frequencies missed the measured ones by 13% in the median and were mostly too high, most of all in the magnets Fe and FeSn, at 1.7 and 2.6 times the measured."}, "notes": ["BoltzTraP2 interpolated the bands from 6354 irreducible k-points. The sums over the Fermi surface are at 300 K, without spin–orbit coupling. The plasma frequency is Drude's, unscreened. All electrons are taken to have one mean free path λ, which isn't calculated. Correlations that make electrons heavier are left out."], "structure": {"cell": {"a": 9.197, "b": 8.625, "c": 5.231, "beta": 103.03}, "sites": [["Ag", "4i", 0.2483, 0, 0.7539], ["Ag", "8j", 0.2475, 0.1659, 0.25], ["Zn", "2a", 0, 0, 0], ["Ga", "2d", 0, 0.5, 0.5], ["Ga", "4g", 0, 0.3314, 0], ["Ga", "4h", 0, 0.1668, 0.5]], "relaxed_in": "r²SCAN", "starting_structure": "a calculated one from the Alexandria database"}, "values": {"plasma_frequency_eV": 7.75, "rms_fermi_velocity_1e5_m_per_s": 11.2, "resistivity_times_mean_free_path_1e-16_ohm_m2": 9.67, "lowest_plasma_frequency_eV": 6.98, "highest_plasma_frequency_eV": 8.3, "resistivity_times_mean_free_path_along_best_axis_1e-16_ohm_m2": 8.44, "resistivity_times_mean_free_path_along_worst_axis_1e-16_ohm_m2": 12.2}, "ground_state": {"method": "r²SCAN", "program": "dft", "energy_above_hull_meV_per_atom": 64, "magnetic_order": "none"}, "notes_on_the_results": {"notes": ["The plasma frequency is 8.30 eV along c, 7.91 along b and 6.98 normal to the bc plane, with a root mean square of 7.75. On their own k-mesh, these sums have 0.31 states per eV and atom at the Fermi level.", "The resistivity times λ is 8.44 × 10⁻¹⁶ Ω m² along c, 9.09 along b and 12.2 normal to the bc plane, with a harmonic mean of 9.67."]}, "run_times": {"this_property": ["r²SCAN single point with band energies, 17 runs (12 atoms, 256 k-points): from 15 s (bands at 115 k-points) to 51 s (bands at 908 k-points) on 16 vCPUs (AMD EPYC), summing to 8.8 min.", "BoltzTraP2, band interpolation and Boltzmann transport, 4 runs (12 atoms, 7 bands): from 11 s (115 irreducible k-points) to 31 s (2,147 irreducible k-points) on 4 vCPUs (AMD EPYC), summing to 71 s.", "BoltzTraP2, band interpolation and Boltzmann transport (12 atoms, 7 bands, 6,354 irreducible k-points): 2.3 min on 32 vCPUs (AMD EPYC).", "Together these used 3.6 vCPU-hours."]}}